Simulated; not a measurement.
{"formula": "ScTi2", "space_group": "Cmcm", "property": "magnetic moments under pressure", "method": {"name": "r²SCAN, from cells of slightly less and more volume with the shape and atoms relaxed, at 0 K", "program": "dft", "known_error": "In our tests of r²SCAN on three strongly magnetic metals, the net moment's fall with pressure was within 12% of the measured one in two of them, but three times too small in YFe₂, and in 29 crystals whose d ln m/d ln V was 1 or more, another meta-GGA found no magnetic order in half, and typically differed by a factor of two in the rest."}, "notes": ["The remaining notes are on the crystal's structure and ground state.", "r²SCAN can give a metal moments that are too large, or that the real one lacks, and can choose the wrong order."], "caution": "Some of these results are doubtful; see the notes after them.", "structure": {"cell": {"a": 3.053, "b": 15.958, "c": 4.869}, "sites": [["Sc", "4c", 0, 0.0589, 0.25], ["Ti", "4c", 0, 0.3776, 0.25], ["Ti", "4c", 0, 0.7276, 0.25]], "relaxed_in": "r²SCAN", "starting_structure": "a calculated one from the Open Quantum Materials Database"}, "values": {"log_moment_slope_with_log_volume": null, "hydrostatic_bulk_modulus_GPa": null}, "ground_state": {"method": "r²SCAN", "program": "dft", "energy_above_hull_meV_per_atom": 60, "magnetic_order": "antiferromagnetic"}, "notes_on_the_results": {"notes": ["Under pressure the cell's shape doesn't follow smoothly, so the numbers that follow may be far off, and don't count as results. With 2% less and more volume (steps of 0.02 in ln V), and the shape and atoms relaxed, in the same magnetic order, the pressure changes by +1.64 and −1.55 GPa, which is a bulk modulus of 79.7 GPa. Each 1% of volume changes a by 0.34%, b by 0.26% and c by 0.40%. The integral of the spin density's size, which is 0.67 μB per atom, changes by −6.14% when squeezed and by +5.69% when stretched, so d ln m/d ln V is 2.96.", "Its elastic constants didn't settle whether the structure is mechanically stable, and these results are for it with its symmetry kept.", "The remaining notes are on the crystal's structure and ground state.", "In its magnetic order, a distortion strains the crystal by up to 0.3% and shifts atoms by up to 0.04 Å, which is averaged out in the structure that is given."]}, "run_times": {"this_property": ["r²SCAN relaxation in a fixed cell, 9 runs (12 atoms, 384 k-points, spin-polarised): from 33 s (1 step) to 78 s (4 steps) on 16 vCPUs (Intel Xeon), summing to 8.3 min."]}}